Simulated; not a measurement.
{"formula": "Ba2CuTe2F2", "space_group": "P-4m2", "property": "electric field gradients and quadrupole couplings", "method": {"name": "r²SCAN+rVV10", "program": "dft", "known_error": "In our tests on 74 crystals, 83 quadrupole couplings of various elements lay typically 10% from the measured ones, and within 25% four times in five, though small ones can be far off."}, "notes": ["Spin–orbit coupling is left out, which can move the gradients at and beside Te. In our tests it moved some heavy elements' by next to nothing, and Bi's in Bi₂Se₃ by over half."], "caution": "Some of these results are doubtful; see the notes after them.", "structure": {"cell": {"a": 4.485, "c": 8.674}, "sites": [["Ba", "2g", 0, 0.5, 0.3359], ["Cu", "1a", 0, 0, 0], ["Te", "2g", 0, 0.5, 0.8532], ["F", "1c", 0.5, 0.5, 0.5], ["F", "1d", 0, 0, 0.5]], "relaxed_in": "r²SCAN+rVV10", "starting_structure": "a calculated one from the Open Quantum Materials Database"}, "values": {"sites": null}, "ground_state": {"method": "r²SCAN+rVV10", "program": "dft", "energy_above_hull_meV_per_atom": 33, "magnetic_order": "none"}, "notes_on_the_results": {"notes": ["The gradients are for atoms at rest. Vzz is the tensor's principal value of largest size, in 10²¹ V/m², and η its asymmetry. C_Q is the size of eQVzz/h, for ⁶³Cu, which has spin 3/2 and Q = −220 mb (Stone, IAEA, INDC(NDS)-0833, 2021). A site's number counts its element's sites in the structure's order. None is given as a value, since a gradient at Cu didn't settle.", "The gradient at Cu didn't settle, since its Vzz of about −0.18 changes by 0.08 on a coarser mesh of k-points.", "Vzz at other sites: Ba +4.58, Te −21.1, F1 −0.21, F2 +0.24.", "At another element's site that isn't called unsure, a coarser mesh of k-points may change the gradient by up to a quarter, or by 0.04 × 10²¹ V/m² where it is small.", "The remaining notes are on the crystal's structure and ground state.", "Spin–orbit coupling takes the ground state's density of states at the Fermi level from 0.54 to 0.38 per eV per atom. So large a change may come from a sharp peak, and is then unreliable."]}, "run_times": {"this_property": ["r²SCAN+rVV10 single point with electric field gradients (7 atoms, 2,250 k-points): 31 s on 16 vCPUs (AMD EPYC).", "r²SCAN+rVV10 single point with electric field gradients (7 atoms, 980 k-points): 43 s on 4 vCPUs (AMD EPYC).", "Together these used 11 vCPU-minutes."]}}